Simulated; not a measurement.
{"film": "amorphous InGaZnO₄ of low density (4.75 g/cm³)", "defect": "one added H", "method": "Plane-wave PAW DFT in VASP 6.6.1, with the potentials In_d, Ga_d_GW, Zn, O and H, at 450 eV, in a periodic amorphous cell of about 72 metal atoms, made self-consistent at the one k-point (¼, ¼, ¼). Each run begins with a rough one in PBEsol, which in a charged cell gives a BRMIX warning, as it starts from neutral atoms. Every run is a single point at a structure that r²SCAN relaxed in our DFT code, in a cell that a learned potential had quenched. A defect's structure is a minimum from a search about one site. It needn't be the lowest there, nor its charge the stable one. The cell has one defect for about 100 O, and a uniform background cancels any charge. Its O are matched to the perfect film's by the least movement, which also names any vacant site, and a distance from the defect is from the nearest of that site and its H. The O K edge is the absorption of X-rays by one O's 1s electron, in the dipole approximation, as the mean of three polarisations. The cell is made self-consistent, without spin, with a whole 1s electron or half of one taken from that O and from the cell, in the meta-GGA r²SCAN or LAK. With that density held, the empty levels are found at four special k-points. A line's energy is its level, plus the cost in total energy of the whole hole in the same functional, plus one constant for each method, which puts crystalline ZnO's highest peak at 537.6 eV, the median of seven published spectra, which span 1.1 eV. Lines are Gaussians, 1 eV wide at half height, and there are no vibrations or excitations of a second electron. Everything is for 528 to 548 eV. The edge is where the cross-section first reaches 0.25 Mb, the mean energy is weighted by it, and a peak is a maximum that stands out by 3% of the highest. An initial-state shift is the depth of r²SCAN's 1s level with no hole, less the mean in the perfect cell. For that, the levels of the half of the atoms that lie furthest from the defect are aligned with the perfect cell's. The O is the hydroxyl's, or at a vacancy the one within 4 Å whose level the vacancy changes most, up or down. It's compared with the O at the same site of the perfect film. A film's spectrum would be the mean over all its O. The initial-state shifts aren't corrected for the charged defect's periodic images or background. In, Ga and Zn count as bonded to O within 2.65, 2.35 and 2.5 Å, and to H within 2.45, 2.2 and 2.25, and H to O within 1.3.", "film's_making": "The film is modelled by 8 cubic, periodic and stoichiometric cells of 168 atoms, with no surface and no hydrogen of their own. A learned potential cooled each from a melt, at 10 K/ps from 1,900 to 700 K, in a swollen box that it then released, which left it less dense, with wider voids. r²SCAN relaxed the cells to zero pressure, though a cube keeps a shear stress of about 1 GPa, and aged them: it put a vacancy (neutral, and +2) or a proton at each O, or a hydride beside each metal atom, relaxed, undid that and relaxed again, and kept any form that was over 0.04 eV lower with no O–O or metal–metal bond. A wider search can still find lower ones. A sputtered or ALD film isn't made so, and its structure may differ.", "known_errors": "At three sites in r²SCAN with a whole hole, a 3×3×3 mesh in place of the four k-points changed the cross-section by 1% on average, and moved the edge and peaks by at most 0.1 eV, though a faint peak can come or go. No larger cell was tried, and no second code has repeated a spectrum.", "lab_check": "Six measured peaks of crystalline β-Ga₂O₃, In₂O₃ and Mg(OH)₂ were compared with our nearest ones. On the scale that we had fixed beforehand, from the highest peaks of ZnO and MgO, r²SCAN's with a whole hole were 1.0 eV off on average, or 30% of the peaks' spacing, which misses our bar of 15%. That matched different peaks of MgO, so after seeing the spectra we set the scale here on ZnO alone. On it the miss is 0.5 eV (15%) with a whole hole in either functional, which is no fresh test. Half a hole does as well on the oxides, but gives no separate first peak in the hydroxide. The heights weren't checked, and we found no measured spectrum of a film like these or of a defect.", "series": "O K edges: added H atoms in amorphous InGaZnO₄ of low density (4.75 g/cm³)", "cell": {"name": "cell 5, site 150", "atoms_with_no_defect": "In24 Ga24 Zn24 O96", "side_Å": 13.77, "film's_density_g/cm³": 4.75}, "charge": "+1", "hydrogen_is": "a hydroxyl", "atoms_within_4_Å_of_the_defect_or_described_below,_by_their_numbers_in_this_cell,_xyz_in_Å": "H 168: 0.00 0.00 0.00; O 165: -0.48 0.61 0.61; O 150: 0.88 -1.32 -0.87; Ga 34: -1.10 -0.56 2.04; Ga 28: 0.47 -0.52 -2.50; Zn 61: 1.03 1.41 2.01; O 86: -0.41 -2.19 1.67; Zn 53: -1.63 2.37 -0.01; O 135: 1.25 1.13 -2.42; O 78: -1.30 -0.52 -2.83; In 23: 0.46 -3.16 0.05; O 121: -0.02 0.36 3.25; O 124: 2.76 0.55 2.06; O 81: -0.09 3.49 -0.97; In 17: 2.93 -1.78 -1.36; O 76: -3.00 1.83 -1.23; O 123: 2.86 2.45 -0.34; Ga 45: -2.44 0.98 -2.73; Ga 27: 3.68 0.93 0.51; O 73: -2.06 2.68 1.84; Zn 57: 0.20 2.66 -2.82; O 97: 0.93 3.35 1.74; O 140: -2.80 -0.84 2.65; O 158: 3.86 -0.03 -1.00; Ga 44: 1.50 3.70 0.02", "about_this_form": ["The perfect film here is a lower form of the cell, to which the search for this defect led."], "O": "atom 165", "is": "a hydroxyl's O", "neighbours_(and_how_many_O_each_metal_has)": "Ga at 1.94 Å (4 O), Zn at 2.19 Å (4 O), Zn at 2.21 Å (4 O); H at 0.989 Å", "from_the_defect_Å": 0.99, "in_the_perfect_film": "Ga at 1.85 Å (4 O), Zn at 1.94 Å (4 O), Zn at 2.00 Å (4 O)", "moved_from_there_Å": 0.08, "initial-state_shift_in_r²SCAN_eV": 1.18, "of_which_the_change_from_the_perfect_film_eV": 1.69, "absorption_in_the_perfect_film": {"cross-section_in_Mb_at_every_0.5_eV_from_528_eV": {"r²SCAN, whole hole": "0.00 0.00 0.00 0.00 0.00 0.03 0.09 0.21 0.42 0.72 1.03 1.06 0.84 0.65 0.62 0.70 0.81 0.81 0.73 0.71 0.70 0.69 0.62 0.51 0.48 0.48 0.47 0.50 0.50 0.44 0.39 0.33 0.31 0.32 0.39 0.45 0.44 0.40 0.38 0.40 0.41", "r²SCAN, half a hole": "0.00 0.00 0.00 0.00 0.02 0.05 0.10 0.19 0.33 0.55 0.82 0.99 0.90 0.82 0.84 0.90 0.91 0.81 0.80 0.84 0.88 0.93 0.82 0.68 0.65 0.60 0.61 0.64 0.62 0.56 0.47 0.39 0.37 0.41 0.49 0.51 0.47 0.44 0.45 0.47 0.45", "LAK, whole hole": "0.00 0.00 0.00 0.00 0.01 0.04 0.12 0.26 0.49 0.80 1.04 0.99 0.75 0.60 0.61 0.70 0.80 0.78 0.72 0.68 0.66 0.63 0.57 0.49 0.46 0.46 0.45 0.48 0.47 0.43 0.38 0.33 0.32 0.35 0.41 0.45 0.42 0.38 0.38 0.40 0.39"}, "peaks_in_eV_(and_Mb)": {"r²SCAN, whole hole": "533.3 (1.09), 536.2 (0.83), 541.7 (0.51), 545.7 (0.46)", "r²SCAN, half a hole": "533.5 (0.99), 535.8 (0.92), 538.4 (0.93), 541.5 (0.64), 545.4 (0.51)", "LAK, whole hole": "533.1 (1.06), 536.1 (0.81), 545.5 (0.45)"}, "edge_eV": {"r²SCAN, whole hole": 531.61, "r²SCAN, half a hole": 531.73, "LAK, whole hole": 531.47}, "mean_energy_eV": {"r²SCAN, whole hole": 538.5, "r²SCAN, half a hole": 538.82, "LAK, whole hole": 538.44}}, "absorption_with_the_defect": {"cross-section_in_Mb_at_every_0.5_eV_from_528_eV": {"r²SCAN, whole hole": "0.00 0.00 0.00 0.00 0.00 0.00 0.00 0.00 0.00 0.01 0.06 0.16 0.37 0.70 1.03 1.11 0.94 0.80 0.88 1.23 1.47 1.23 1.14 1.21 0.98 0.70 0.58 0.53 0.48 0.44 0.40 0.37 0.35 0.31 0.27 0.25 0.25 0.27 0.32 0.36 0.38", "r²SCAN, half a hole": "0.00 0.00 0.00 0.00 0.00 0.00 0.00 0.00 0.01 0.03 0.07 0.14 0.27 0.49 0.77 0.94 0.87 0.75 0.76 0.95 1.08 0.96 1.02 1.28 1.39 1.31 1.15 1.03 0.89 0.74 0.64 0.57 0.49 0.41 0.35 0.31 0.31 0.35 0.40 0.42 0.41", "LAK, whole hole": "0.00 0.00 0.00 0.00 0.00 0.00 0.00 0.00 0.00 0.02 0.06 0.17 0.38 0.71 1.05 1.13 0.96 0.80 0.87 1.20 1.39 1.21 1.16 1.16 0.89 0.64 0.55 0.52 0.47 0.42 0.39 0.37 0.35 0.31 0.29 0.27 0.26 0.29 0.34 0.37 0.37"}, "peaks_in_eV_(and_Mb)": {"r²SCAN, whole hole": "535.3 (1.13), 537.9 (1.47), 539.4 (1.22)", "r²SCAN, half a hole": "535.6 (0.94), 537.9 (1.08), 540.0 (1.39)", "LAK, whole hole": "535.3 (1.14), 537.9 (1.39)"}, "edge_eV": {"r²SCAN, whole hole": 533.75, "r²SCAN, half a hole": 533.93, "LAK, whole hole": 533.72}, "mean_energy_eV": {"r²SCAN, whole hole": 539.23, "r²SCAN, half a hole": 539.99, "LAK, whole hole": 539.23}}, "change_from_the_perfect_film_eV": {"edge": {"r²SCAN, whole hole": 2.13, "r²SCAN, half a hole": 2.2, "LAK, whole hole": 2.25}, "mean energy": {"r²SCAN, whole hole": 0.73, "r²SCAN, half a hole": 1.17, "LAK, whole hole": 0.79}}, "run_times": ["r²SCAN ground state, with core levels and field gradients, in VASP, 2 runs (168 to 169 atoms): 750 to 872 s each on 16 vCPUs (AMD EPYC).", "r²SCAN single point with a core hole, and its absorption at that density, in VASP, 2 runs (168 to 169 atoms): 1,757 to 2,966 s each on 16 vCPUs (AMD EPYC, Intel Xeon).", "r²SCAN single point with half a core hole, and its absorption at that density, in VASP, 2 runs (168 to 169 atoms): 2,693 to 3,323 s each on 16 vCPUs (AMD EPYC).", "LAK single point with a core hole, and its absorption at that density, in VASP, 2 runs (168 to 169 atoms): 2,268 to 3,652 s each on 16 vCPUs (AMD EPYC).", "LAK ground state, with core levels and field gradients, in VASP, 2 runs (168 to 169 atoms): 1,054 to 1,114 s each on 16 vCPUs (AMD EPYC)."]}